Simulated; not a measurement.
{"material": "amorphous SiO₂/largely crystalline HfO₂ with an oxide layer of 75% Lu and 25% Nb", "family": "dipole layers between amorphous silica and largely crystalline hafnia", "design": {"dopant": "Lu", "codopant": "Nb", "share": 25}, "added_cations_1e14_per_cm2": {"Lu": 5.44, "Nb": 1.81}, "method": "Learned potentials made this structure. NEP89 quenched the two films, and PET-MAD relaxed them, and then, with every mass set to 25 u, melted the middle of the stack at 5000 K, held it at 3200 K for 4.5 ps, cooled it to 1400 K in 9 ps and then to 100 K, and relaxed it. r²SCAN at 500 eV (PAW, Γ point, dipole correction) then relaxed it for up to 12 steps, towards 0.12 eV/Å. Atoms tagged 0 stayed where the potentials put them, and those tagged 2 moved as one body. The undoped stacks' and crystalline oxides' values were calculated beforehand in the DFT code, with the same PAW files. A threshold shift is the vacuum step of a blank, which is the same stack with a layer of HfO₂, less this stack's.", "check_against_measurements": "This method missed its check: for six elements, differences between mean shifts were 0.32 V off, where 0.25 was allowed and predicting no change gives 0.44. That supports a large change's direction, and not its size. The other quantities are unchecked. No measured shift was compared for Lu. No measured shift was compared for Nb.", "limits": "There is no silicon channel, gate metal or fixed charge, and the layer was put at the interface by hand. The potentials have no explicit long-range electrostatics. PET-MAD's energies favour large dipoles more than r²SCAN's do, so it probably exaggerates differences between layers. The slab's free faces can set its gap. The melt's height is fixed by an assumed volume for each oxide, which the added thickness mostly repeats.", "note": "This is one small glass. Its step scatters from glass to glass by 0.6 to 1.2 V, depending on the layer, so only the mean of many is a prediction. A state's shares are as the DFT code divides it among the atoms, and another division would give other shares.", "zero_of_the_shifts": "The blank only adds HfO₂ to HfO₂, which should shift nothing, yet its vacuum step lies 0.26 ± 0.05 V from that of the stack with no layer, for an unknown cause. So the zero of these shifts is unsure by about that much, and those from the blank were mostly more negative than the measured ones. This layer's mean shift is negative from the blank and positive from the stack with no layer, so the calculation doesn't show which way it moves a threshold.", "threshold_shift_of_all_cells_V": {"mean": -0.088, "standard_error": 0.078, "cells": 126, "mean_from_the_stack_with_no_layer": 0.186}, "r2SCAN": {"vacuum_step_hafnia_less_silica_eV": -1.887, "slab_gap_eV": 3.246, "highest_filled_state_shares": {"Si": 0.04, "O": 0.93, "Hf": 0.0, "Nb": 0.0, "Lu": 0.03}, "lowest_empty_state_shares": {"Si": 0.0, "O": 0.33, "Hf": 0.04, "Nb": 0.62, "Lu": 0.01}, "threshold_shift_V": -0.026, "largest_force_left_eV_per_angstrom": 0.067, "dopants": {"Lu": {"effective_coordination_number": 5.22, "oxygen_bond_angstrom": 2.193, "share_of_its_oxygens_on_Si": 0.57, "share_of_its_oxygens_on_Hf": 0.46}, "Nb": {"effective_coordination_number": 5.38, "oxygen_bond_angstrom": 1.985, "share_of_its_oxygens_on_Si": 0.33, "share_of_its_oxygens_on_Hf": 0.67}}, "Si_O_Si_bridges": 39, "oxygens_on_one_Si": 18, "O_O_bonds": 0}, "structure_from_the_learned_potentials": {"cell_angstrom": [10.5, 10.5, 29.0], "elements": "Si Si O O O O Si Si O Si Si Si O O Si O O O O O Si Si Si O Si Si O O Si Si O Si O O O O O Si Si O O O O O O O O O O O Si O Si O O O Si O O O Si O O O O O O O O Si Si O O O O O O O O Hf Hf O Hf Hf O O Hf O O Hf Hf O O O Hf O O O O O O O Hf O O Hf Hf Hf Hf O O Hf Hf O O O Hf Hf O O O O O O Hf O O Hf Hf O O O O Hf O O Hf O O O Hf O Hf O Nb Nb O O O Lu Lu Lu Lu O Lu O O O O O O O O Lu O O", "tags": "0101000101110111110101010110000011101111000110111011010110100001100110101222221122222221122112121212111111122221122122211121221212122111112211111111111111111111111111", "positions_angstrom": [[0.085, 1.847, 6.14], [1.127, 8.299, 9.217], [5.733, 1.923, 8.803], [1.107, 3.9, 10.761], [9.48, 2.924, 5.509], [9.494, 8.159, 6.08], [8.336, 3.964, 6.136], [9.964, 8.591, 13.468], [6.788, 7.422, 5.85], [1.232, 2.436, 11.713], [6.916, 1.096, 9.574], [1.565, 9.954, 11.679], [6.843, 3.628, 5.561], [10.0, 9.591, 14.727], [6.112, 8.693, 10.328], [3.434, 0.749, 14.868], [10.345, 2.422, 12.456], [7.61, 6.725, 15.575], [8.656, 5.58, 6.032], [5.583, 9.07, 11.784], [0.212, 9.227, 6.431], [10.022, 4.515, 10.851], [4.4, 2.756, 8.408], [1.448, 0.983, 11.068], [8.275, 7.118, 6.512], [8.726, 7.127, 9.626], [1.892, 9.1, 10.352], [4.267, 8.167, 5.069], [3.259, 9.254, 5.819], [3.869, 7.798, 8.187], [1.657, 8.867, 5.708], [5.261, 3.991, 5.822], [7.081, 1.453, 11.189], [7.492, 7.742, 10.483], [9.118, 5.587, 10.02], [4.216, 2.88, 5.197], [2.728, 9.782, 12.734], [0.696, 5.764, 13.316], [6.232, 4.444, 13.355], [3.694, 3.419, 9.661], [1.594, 2.156, 5.591], [10.28, 0.24, 5.944], [2.362, 7.375, 8.615], [4.909, 7.946, 9.452], [0.106, 9.398, 12.226], [8.092, 7.309, 8.132], [8.331, 1.404, 8.865], [0.374, 1.649, 15.066], [8.228, 1.096, 13.789], [3.715, 9.208, 7.39], [7.074, 1.694, 12.776], [6.811, 5.945, 13.231], [5.203, 6.975, 5.748], [7.437, 3.35, 13.012], [8.313, 3.641, 7.717], [5.753, 3.992, 14.865], [7.263, 7.278, 14.066], [0.012, 2.103, 7.742], [10.255, 7.681, 9.837], [4.516, 6.73, 7.188], [3.172, 1.799, 5.868], [5.078, 5.465, 5.122], [3.427, 1.845, 7.479], [0.26, 7.226, 13.818], [9.411, 3.21, 10.129], [3.462, 0.288, 5.312], [4.916, 3.97, 7.435], [2.571, 2.862, 12.548], [6.574, 10.015, 9.484], [9.313, 2.744, 8.61], [1.508, 7.951, 16.944], [0.502, 9.185, 8.05], [7.59, 8.057, 18.048], [4.181, 4.391, 22.118], [1.704, 2.636, 23.876], [4.513, 6.141, 23.93], [9.763, 2.633, 23.931], [1.704, 6.138, 23.877], [5.185, 6.546, 16.614], [1.523, 4.523, 16.429], [3.07, 9.638, 22.403], [6.953, 9.639, 23.875], [5.658, 7.887, 23.504], [0.407, 4.383, 23.506], [4.181, 0.889, 22.119], [1.653, 7.888, 21.917], [0.406, 7.884, 23.504], [7.923, 6.158, 20.304], [4.892, 9.473, 16.575], [0.409, 0.884, 23.506], [8.321, 9.636, 22.403], [2.81, 3.019, 16.063], [5.441, 6.076, 20.057], [9.433, 0.885, 22.118], [1.874, 0.754, 16.033], [6.903, 7.884, 21.917], [5.143, 7.976, 18.518], [1.704, 9.636, 23.876], [0.226, 9.682, 19.766], [6.955, 6.139, 23.877], [10.184, 0.454, 17.253], [2.815, 9.731, 20.233], [6.736, 4.43, 19.834], [0.27, 6.052, 19.838], [7.841, 4.196, 18.099], [1.238, 7.749, 19.85], [1.216, 4.323, 19.769], [3.07, 6.14, 22.403], [5.656, 0.887, 23.505], [4.512, 9.637, 23.93], [6.951, 2.636, 23.875], [4.152, 9.773, 18.627], [9.094, 9.512, 18.407], [9.764, 6.134, 23.928], [1.653, 4.387, 21.92], [9.943, 5.087, 12.396], [8.32, 2.634, 22.404], [8.32, 6.135, 22.403], [4.51, 2.64, 23.931], [8.149, 9.384, 20.236], [2.674, 2.632, 20.211], [0.158, 3.965, 17.693], [9.431, 4.383, 22.119], [8.418, 8.081, 13.276], [3.07, 2.639, 22.403], [6.903, 0.886, 21.919], [5.238, 4.47, 18.107], [5.655, 4.388, 23.506], [9.082, 2.626, 18.246], [6.9, 4.388, 21.92], [2.605, 7.914, 18.239], [1.653, 0.889, 21.918], [9.431, 7.886, 22.116], [6.703, 7.821, 19.912], [5.5, 2.772, 20.057], [0.122, 8.068, 17.818], [6.552, 1.045, 19.856], [0.163, 2.454, 19.653], [4.182, 7.889, 22.116], [9.763, 9.634, 23.93], [1.407, 0.837, 19.846], [2.497, 0.828, 18.068], [4.097, 6.17, 18.604], [2.793, 6.257, 20.251], [9.047, 0.51, 15.591], [6.183, 8.195, 16.588], [5.574, 9.745, 20.098], [1.769, 6.501, 16.29], [7.839, 9.819, 16.315], [9.55, 3.14, 14.128], [3.246, 4.539, 11.306], [4.646, 9.809, 13.5], [3.992, 2.634, 14.157], [0.569, 4.688, 14.591], [3.974, 2.729, 18.488], [5.611, 1.31, 13.374], [2.608, 4.629, 18.271], [8.055, 0.848, 18.522], [1.863, 9.249, 16.092], [6.046, 8.307, 14.5], [4.936, 4.157, 12.488], [8.062, 2.739, 20.221], [2.074, 5.795, 12.559], [6.628, 4.963, 16.511], [8.603, 2.405, 16.135], [5.15, 0.975, 18.31]]}, "structure_after_r2SCAN": {"cell_angstrom": [10.5, 10.5, 29.0], "elements": "Si Si O O O O Si Si O Si Si Si O O Si O O O O O Si Si Si O Si Si O O Si Si O Si O O O O O Si Si O O O O O O O O O O O Si O Si O O O Si O O O Si O O O O O O O O Si Si O O O O O O O O Hf Hf O Hf Hf O O Hf O O Hf Hf O O O Hf O O O O O O O Hf O O Hf Hf Hf Hf O O Hf Hf O O O Hf Hf O O O O O O Hf O O Hf Hf O O O O Hf O O Hf O O O Hf O Hf O Nb Nb O O O Lu Lu Lu Lu O Lu O O O O O O O O Lu O O", "tags": "0101000101110111110101010110000011101111000110111011010110100001100110101222221122222221122112121212111111122221122122211121221212122111112211111111111111111111111111", "positions_angstrom": [[0.085, 1.847, 6.14], [1.128, 8.328, 9.228], [5.733, 1.923, 8.803], [1.147, 4.153, 10.603], [9.48, 2.924, 5.509], [9.494, 8.159, 6.08], [8.336, 3.964, 6.136], [9.956, 8.971, 13.331], [6.788, 7.422, 5.85], [1.346, 2.698, 11.563], [6.929, 1.132, 9.558], [1.573, 10.219, 11.541], [6.843, 3.628, 5.561], [9.986, 9.957, 14.614], [6.1, 8.749, 10.319], [3.424, 1.182, 14.704], [10.486, 2.74, 12.368], [7.67, 7.18, 15.451], [8.656, 5.58, 6.032], [5.544, 9.182, 11.75], [0.212, 9.227, 6.431], [10.03, 4.619, 10.78], [4.4, 2.756, 8.408], [1.525, 1.24, 10.908], [8.275, 7.118, 6.512], [8.708, 7.173, 9.626], [1.883, 9.228, 10.299], [4.267, 8.167, 5.069], [3.259, 9.254, 5.819], [3.869, 7.798, 8.187], [1.657, 8.867, 5.708], [5.261, 3.991, 5.822], [7.105, 1.59, 11.141], [7.473, 7.798, 10.479], [9.042, 5.618, 9.968], [4.216, 2.88, 5.197], [2.705, 10.054, 12.632], [0.699, 6.101, 13.166], [6.271, 4.839, 13.188], [3.702, 3.446, 9.658], [1.594, 2.156, 5.591], [10.28, 0.24, 5.944], [2.362, 7.375, 8.615], [4.901, 7.955, 9.461], [0.08, 9.782, 12.089], [8.092, 7.309, 8.132], [8.354, 1.406, 8.866], [0.391, 2.048, 14.937], [8.262, 1.516, 13.691], [3.715, 9.208, 7.39], [7.087, 2.036, 12.672], [6.874, 6.333, 13.127], [5.203, 6.975, 5.748], [7.434, 3.71, 12.792], [8.313, 3.641, 7.717], [5.827, 4.398, 14.711], [7.277, 7.696, 13.943], [0.012, 2.103, 7.742], [10.265, 7.693, 9.868], [4.516, 6.73, 7.188], [3.172, 1.799, 5.868], [5.078, 5.465, 5.122], [3.427, 1.845, 7.479], [0.236, 7.577, 13.613], [9.473, 3.261, 10.103], [3.462, 0.288, 5.312], [4.916, 3.97, 7.435], [2.667, 3.176, 12.386], [6.586, 10.054, 9.479], [9.313, 2.744, 8.61], [1.532, 8.426, 16.811], [0.502, 9.185, 8.05], [7.629, 8.552, 17.93], [4.173, 4.916, 21.987], [1.696, 3.161, 23.745], [4.505, 6.666, 23.799], [9.755, 3.159, 23.8], [1.696, 6.664, 23.746], [5.231, 7.032, 16.493], [1.556, 5.0, 16.309], [3.062, 10.163, 22.272], [6.945, 10.165, 23.744], [5.65, 8.412, 23.374], [0.399, 4.908, 23.375], [4.173, 1.414, 21.988], [1.645, 8.414, 21.786], [0.398, 8.41, 23.373], [7.933, 6.672, 20.176], [4.927, 9.968, 16.436], [0.401, 1.409, 23.375], [8.313, 10.162, 22.272], [2.848, 3.492, 15.952], [5.46, 6.576, 19.91], [9.425, 1.411, 21.987], [1.905, 1.215, 15.902], [6.895, 8.41, 21.786], [5.171, 8.489, 18.391], [1.696, 10.161, 23.745], [0.243, 10.182, 19.656], [6.947, 6.665, 23.746], [10.209, 0.887, 17.128], [2.832, 10.24, 20.102], [6.748, 4.936, 19.692], [0.315, 6.541, 19.726], [7.871, 4.699, 17.961], [1.281, 8.242, 19.715], [1.222, 4.797, 19.63], [3.062, 6.666, 22.272], [5.648, 1.412, 23.374], [4.504, 10.162, 23.799], [6.943, 3.161, 23.744], [4.181, 10.288, 18.494], [9.129, 9.995, 18.31], [9.756, 6.66, 23.797], [1.645, 4.913, 21.789], [9.976, 5.32, 12.293], [8.312, 3.159, 22.273], [8.313, 6.66, 22.272], [4.502, 3.166, 23.8], [8.152, 9.909, 20.118], [2.672, 3.147, 20.081], [0.195, 4.435, 17.567], [9.423, 4.908, 21.988], [8.4, 8.514, 13.133], [3.062, 3.165, 22.272], [6.895, 1.412, 21.788], [5.264, 4.963, 17.957], [5.648, 4.914, 23.376], [9.094, 3.12, 18.091], [6.893, 4.914, 21.789], [2.646, 8.417, 18.085], [1.645, 1.415, 21.787], [9.424, 8.411, 21.985], [6.718, 8.326, 19.781], [5.504, 3.285, 19.927], [0.163, 8.546, 17.712], [6.569, 1.561, 19.714], [0.165, 2.928, 19.516], [4.174, 8.414, 21.985], [9.755, 10.16, 23.799], [1.42, 1.33, 19.715], [2.523, 1.319, 17.94], [4.131, 6.68, 18.453], [2.84, 6.819, 20.122], [9.085, 0.922, 15.472], [6.221, 8.697, 16.467], [5.58, 10.268, 19.966], [1.787, 6.975, 16.156], [7.807, 10.281, 16.162], [9.585, 3.524, 13.977], [3.273, 4.876, 11.087], [4.623, 10.172, 13.381], [4.027, 3.066, 14.042], [0.578, 5.098, 14.5], [3.987, 3.232, 18.342], [5.622, 1.694, 13.281], [2.625, 5.146, 18.154], [8.086, 1.337, 18.387], [1.874, 9.719, 15.951], [6.056, 8.712, 14.399], [4.946, 4.607, 12.35], [8.066, 3.247, 20.088], [2.083, 6.082, 12.419], [6.663, 5.429, 16.349], [8.652, 2.861, 16.009], [5.188, 1.488, 18.157]]}, "run_times": ["melt and quench of 2 cells with the learned potential PET-MAD, 64 runs (166 atoms): 3,004 to 6,030 s each on 4 vCPUs (AMD EPYC).", "r²SCAN relaxation, 127 runs (166 atoms): 113 to 1,209 s each on 16 vCPUs (AMD EPYC, Intel Xeon).", "HSE06 single point, 4 runs (166 atoms): 428 to 587 s each on 16 vCPUs (AMD EPYC)."]}